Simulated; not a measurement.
{"formula": "YbRhB4", "space_group": "Pbam", "property": "Bader charges", "method": {"name": "r²SCAN, with Bader's analysis of the density", "program": "our DFT code", "known_error": "In our tests on over 100 crystals, our DFT code's and VASP's mean charges of an element differed by 0.01 e in the median, and by about 0.3 e at most, in perchlorates, where our DFT code's match a calculation with all the electrons."}, "notes": ["A Bader charge is not an oxidation state: in a salt it's usually smaller, and in an alloy it also counts how the atoms share the space.", "Our own script averages the atoms' charges, and gives any maximum of the density on a bond between two like atoms of a non-metal or metalloid to those atoms.", "Electrons between the atoms, as in an electride, count as an atom's unless the density has a maximum there.", "The values leave out spin–orbit coupling.", "The remaining notes are on the crystal's structure and ground state.", "r²SCAN binds trivalent Yb too weakly, by about 0.6 eV for each Yb atom beyond its usual error, and divalent YbCl₂ by 0.4, in our tests against measurement. It also puts Yb's filled 4f levels too high, which narrows the gap of a compound of divalent Yb or closes it."], "caution": "The crystal's structure or ground state is in some doubt; see the notes after the results.", "structure": {"cell": {"a": 5.944, "b": 11.509, "c": 3.488}, "sites": [["Yb", "4g", 0.13, 0.1494, 0], ["Rh", "4g", 0.1415, 0.4065, 0], ["B", "4h", 0.0254, 0.6922, 0.5], ["B", "4h", 0.1131, 0.5471, 0.5], ["B", "4h", 0.1352, 0.9698, 0.5], ["B", "4h", 0.2095, 0.8137, 0.5]], "relaxed_in": "r²SCAN", "starting_structure": "a calculated one from the Materials Project"}, "values": {"mean_charges_e": {"Yb": 1.55, "Rh": -0.1, "B": -0.36}, "mean_basin_volumes_Å3": {"Yb": 12.6, "Rh": 13.9, "B": 8.3}}, "ground_state": {"method": "r²SCAN", "program": "our DFT code", "energy_above_hull_meV_per_atom": 0, "magnetic_order": "none"}, "notes_on_the_results": {"notes": ["The remaining notes are on the crystal's structure and ground state.", "Spin–orbit coupling takes the ground state's density of states at the Fermi level from 0.43 to 0.71 per eV per atom. So large a change may come from a sharp peak, and is then unreliable."]}, "run_times": {"this_property": ["Our DFT code, r²SCAN single point with Bader charges (24 atoms, 360 k-points): 26 s on 16 vCPUs (AMD EPYC)."]}}